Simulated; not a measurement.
{"series": "Loss of OtBu from La(OtBu)Z2 as a radical, in the gas", "what_changes": "the ligand Z, which stays", "about": "These values are gathered from the members' own records, and the series may have further members that aren't given here. A pair of members is compared in the methods that have both. The methods disagree on it if two put it in opposite orders, each by more than any stated margin, and it's otherwise too close to tell if one is within that margin. Signs are counted likewise. A percentage is null where the mean size is within the margin. Agreement between methods doesn't show that they're right.", "quantities": [{"quantity": "the reaction's enthalpy at 298 K, in kJ/mol", "methods_and_checks": ["Single points, in Gaussian bases, on PBE0-D3(BJ) structures, with shared vibrational and spin–orbit terms. CCSD(T) is in a triple-zeta basis, with MP2's correction to quadruple zeta. A member may never have been made. The check that follows covers only the members that are marked as within it. On 30 measured transition metals' bond enthalpies (nearly all to F, Cl or methyl, and none of them to Zr or Hf), ωB97M-V is off by a mean of 18 kJ/mol (4.8%), and passes the marks that were set beforehand."], "members": [{"member": "LaCp2(OtBu) (Z = Cp)", "note": "CCSD(T) is unsure for LaCp2, whose T1 diagnostic is 0.070.", "ωB97M-V": 487.2, "PBE0-D3(BJ)": 457.4, "r²SCAN-D4": 454.8, "ωB97M(2)": 480.9, "CCSD(T)": 489.5}, {"member": "LaCl2(OtBu) (Z = Cl)", "ωB97M-V": 504.5, "PBE0-D3(BJ)": 481.2, "r²SCAN-D4": 477.8, "ωB97M(2)": 500.6, "CCSD(T)": 501.3}, {"member": "La(OtBu)3 (Z = OtBu, tert-butoxo)", "ωB97M-V": 460.4, "PBE0-D3(BJ)": 436.0, "r²SCAN-D4": 432.1, "ωB97M(2)": 451.0, "CCSD(T)": 457.1}], "agreement": {"margin": 4.0, "all methods": {"on_each_member's_sign": {"agree": 3, "disagree": 0}, "on_each_pair's_order": {"agree": 3, "disagree": 0}}, "PBE0-D3(BJ) against ωB97M-V": {"on_each_member's_sign": {"agree": 3, "disagree": 0}, "on_each_pair's_order": {"agree": 3, "disagree": 0}, "mean_difference": -25.8, "mean_absolute_difference_as_percent_of_the_mean_size": 5.3, "mean_absolute_difference_in_changes_between_members_as_percent_of_their_mean_size": 14.7}, "r²SCAN-D4 against ωB97M-V": {"on_each_member's_sign": {"agree": 3, "disagree": 0}, "on_each_pair's_order": {"agree": 3, "disagree": 0}, "mean_difference": -29.1, "mean_absolute_difference_as_percent_of_the_mean_size": 6.0, "mean_absolute_difference_in_changes_between_members_as_percent_of_their_mean_size": 12.9}, "ωB97M(2) against ωB97M-V": {"on_each_member's_sign": {"agree": 3, "disagree": 0}, "on_each_pair's_order": {"agree": 3, "disagree": 0}, "mean_difference": -6.53, "mean_absolute_difference_as_percent_of_the_mean_size": 1.3, "mean_absolute_difference_in_changes_between_members_as_percent_of_their_mean_size": 12.5}, "CCSD(T) against ωB97M-V": {"on_each_member's_sign": {"agree": 3, "disagree": 0}, "on_each_pair's_order": {"agree": 3, "disagree": 0}, "mean_difference": -1.4, "mean_absolute_difference_as_percent_of_the_mean_size": 0.6, "mean_absolute_difference_in_changes_between_members_as_percent_of_their_mean_size": 12.7}}}, {"quantity": "the length of the bond that breaks, in Å", "methods_and_checks": ["Relaxed in PBE0-D3(BJ), in the DFT code. On 33 measured gas-phase bond lengths, PBE0-D3(BJ) is off by a mean of 0.009 Å (0.5%), and passes the marks that were set beforehand."], "members": [{"member": "LaCp2(OtBu) (Z = Cp)", "PBE0-D3(BJ)": 2.127}, {"member": "LaCl2(OtBu) (Z = Cl)", "PBE0-D3(BJ)": 2.069}, {"member": "La(OtBu)3 (Z = OtBu, tert-butoxo)", "PBE0-D3(BJ)": 2.14}]}]}